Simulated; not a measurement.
{"formula": "C18H13Cl2NO2", "space_group": "P-1", "property": "spin–orbit splittings at the band edges", "method": {"name": "r²SCAN with spin–orbit coupling", "program": "dft", "known_error": "In our tests on 11 semiconductors with no atom heavier than tellurium, r²SCAN's split-off energies were typically 5% under the measured ones (in Carrier and Wei, arXiv:cond-mat/0403409), while its gaps are usually too narrow, and its spin splittings have had only one test against measurement (Sakano et al., arXiv:1205.3005)."}, "notes": ["The bands, and so the gap, were made self-consistent with spin–orbit coupling, with no atom moved.", "The crystal has an inversion, which with time reversal keeps every level twofold, so no band's spins are split.", "Coordinates of k are in the reciprocal axes of the conventional cell.", "The remaining notes are on the crystal's structure and ground state.", "In a crystal of molecules, the gap in r²SCAN+rVV10 was typically 35 to 45% narrower than by G₀W₀ in our tests."], "structure": {"cell": {"a": 7.898, "b": 10.021, "c": 10.55, "alpha": 109.58, "beta": 102.65, "gamma": 96.1}, "sites": [["C", "2i", 0.0143, 0.2827, 0.4014], ["C", "2i", 0.0523, 0.8782, 0.662], ["C", "2i", 0.1827, 0.4428, 0.3304], ["C", "2i", 0.1899, 0.5962, 0.1823], ["C", "2i", 0.2096, 0.0921, 0.027], ["C", "2i", 0.214, 0.467, 0.2044], ["C", "2i", 0.2397, 0.9671, 0.0499], ["C", "2i", 0.2526, 0.52, 0.9719], ["C", "2i", 0.2627, 0.3604, 0.1037], ["C", "2i", 0.2736, 0.5502, 0.8545], ["C", "2i", 0.2816, 0.3853, 0.9816], ["C", "2i", 0.2989, 0.2273, 0.1259], ["C", "2i", 0.3165, 0.4499, 0.7476], ["C", "2i", 0.3287, 0.2841, 0.8715], ["C", "2i", 0.3409, 0.3163, 0.7568], ["C", "2i", 0.3611, 0.9756, 0.171], ["C", "2i", 0.4199, 0.2353, 0.2482], ["C", "2i", 0.4516, 0.1098, 0.2698], ["H", "2i", 0.0476, 0.0666, 0.2975], ["H", "2i", 0.0839, 0.6583, 0.5599], ["H", "2i", 0.0807, 0.9166, 0.5819], ["H", "2i", 0.1351, 0.3123, 0.4857], ["H", "2i", 0.1116, 0.0859, 0.9345], ["H", "2i", 0.1742, 0.9069, 0.7459], ["H", "2i", 0.1654, 0.8627, 0.9749], ["H", "2i", 0.2545, 0.6544, 0.8507], ["H", "2i", 0.3303, 0.4719, 0.6563], ["H", "2i", 0.3542, 0.1821, 0.8771], ["H", "2i", 0.3811, 0.8774, 0.1885], ["H", "2i", 0.4891, 0.3391, 0.3273], ["H", "2i", 0.4538, 0.8825, 0.6352], ["O", "2i", 0.0531, 0.3289, 0.2921], ["O", "2i", 0.2645, 0.5166, 0.4498], ["N", "2i", 0.2066, 0.6229, 0.0732], ["Cl", "2i", 0.1266, 0.7311, 0.3068], ["Cl", "2i", 0.3859, 0.1889, 0.6159]], "relaxed_in": "r²SCAN+rVV10", "starting_structure": "a measured one from the Crystallography Open Database"}, "values": {"r²SCAN_gap_without_the_coupling_eV": 2.91, "r²SCAN_gap_with_the_coupling_eV": 2.91, "valence_top_at": "Γ", "conduction_bottom_at": "zone-boundary point k = (0, 0.5, 0)", "valence_spin_splitting_meV": 0, "valence_spin_splitting_coefficient_α_eV_Å": 0, "conduction_spin_splitting_meV": 0, "conduction_spin_splitting_coefficient_α_eV_Å": 0}, "ground_state": {"method": "r²SCAN+rVV10", "program": "dft", "energy_above_hull_meV_per_atom": 253, "magnetic_order": "none"}, "notes_on_the_results": {"notes": ["Without the coupling, neither edge is a threefold level that lies clear of the other bands, so no split-off energy is given.", "The remaining notes are on the crystal's structure and ground state.", "Its volume ends 8% smaller than in the measured structure from which it began. The calculation leaves out thermal and zero-point expansion."]}, "run_times": {"this_property": ["r²SCAN single point, 2 runs (72 atoms): 17 s (18 k-points) and 46 s (60 k-points) on 16 vCPUs (Intel Xeon).", "r²SCAN single point with band energies, 2 runs (72 atoms, 18 k-points): 37 s (bands at 14 k-points) and 43 s (bands at 65 k-points) on 16 vCPUs (Intel Xeon).", "r²SCAN+SOC single point with band energies (72 atoms, 18 k-points, with a search for the band edges over many further k-points): 92 s on 16 vCPUs (Intel Xeon).", "Together these used 63 vCPU-minutes."]}}